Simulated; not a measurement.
{"formula": "Sc2RuIn", "space_group": "P4/mmm", "property": "surface energy and work function", "of": {"face": "(1 0 1)", "terminations": ["In, with Sc at 0.63 Å beneath it as cut", "Sc, with Ru at 0.86 Å beneath it as cut"]}, "method": {"name": "r²SCAN on a slab", "program": "dft", "known_error": "In our r²SCAN tests, work functions were 0.2 eV too low on average and up to 0.7 (37 faces of 16 crystals), and five elements' mean surface energies within 21% of measurement; compounds' are untested."}, "notes": ["The surface stress is rough: in our test on one face of a metal, it went from 0.8 to 1.9 N/m with the mesh and the thickness.", "The cut breaks 15.5 Sc–In (3.10 Å), 15.5 Sc–Ru (2.78 Å), 11.6 Sc–Sc (3.01 to 3.30 Å) and 3.9 In–In (3.30 Å) bonds per nm², for the two new faces together.", "The slab's two sides differ, so its energy and stress are their means, and any pair of numbers is in the order of the terminations.", "The slab is bare and stoichiometric. A learned potential (PET-OMat) chose its cut and starting positions, from which r²SCAN relaxed it, with its middle held. A reconstruction may have been missed, and no other thickness was tried."], "values": {"mean_surface_energy_J_per_m2": 1.78, "work_function_eV": [3.93, 3.18], "mean_tensile_surface_stress_averaged_over_directions_N_per_m": 1.6, "outer_atoms_move_out_from_slab_middle_A": [{"In": -0.01}, {"Sc": 0.01}]}, "structure": {"cell": {"a": 3.297, "c": 7.112}, "sites": [["Sc", "2g", 0, 0, 0.2118], ["Ru", "1c", 0.5, 0.5, 0], ["In", "1d", 0.5, 0.5, 0.5]], "relaxed_in": "r²SCAN", "starting_structure": "a measured one from the Crystallography Open Database", "slab": {"atoms": 20, "thickness_A": 15.0, "surface_cell": {"a": 3.3, "b": 7.84, "gamma": 90.0}}}, "ground_state": {"method": "r²SCAN", "program": "dft", "energy_above_hull_meV_per_atom": 0, "magnetic_order": "none"}, "notes_on_the_results": {"notes": ["Another cut of this face gives 1.72 J/m².", "Another cut of this face gives 1.64 J/m²."]}, "run_times": {"this_property": ["The learned potential PET-OMat, first guess at the structure, which DFT may not use (4 atoms): 11 s on 4 vCPUs (AMD EPYC).", "The learned potential PET-OMat, screening and relaxations of candidate slabs, 3 runs (at most 112 atoms): from 24 s (1 face) to 89 s (14 faces) on 16 vCPUs, summing to 2.4 min.", "r²SCAN relaxation in a fixed cell (8 atoms, 121 k-points, cell with vacuum, 4 steps): 23 s on 4 vCPUs (AMD EPYC).", "r²SCAN relaxation in a fixed cell, 5 runs (cell with vacuum): from 31 s (20 atoms, 66 k-points, 4 steps) to 85 s (40 atoms, 33 k-points, 7 steps) on 16 vCPUs (AMD EPYC), summing to 4.9 min.", "r²SCAN single point, 6 runs: from 12 s (4 atoms, 2,890 k-points) to 50 s (8 atoms, 1,496 k-points) on 4 vCPUs (AMD EPYC), summing to 2.9 min.", "r²SCAN single point, 6 runs: from 15 s (8 atoms, 1,386 k-points) to 70 s (40 atoms, 68 k-points, cell with vacuum) on 16 vCPUs (AMD EPYC), summing to 4.6 min.", "Together these used 3.4 vCPU-hours.", "These runs were for 6 cuts of its faces together."]}}